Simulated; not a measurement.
{"material": "amorphous Lu₀.₈Si₀.₂O₀.₉₇N₀.₄₂ on GaN", "family": "amorphous insulators on GaN and silicon carbide", "design": {"channel": "GaN", "host": "Lu", "guest": "Si", "share": 0.2, "nitrogen": 0.3}, "what": "one periodic stack of amorphous Lu₀.₈Si₀.₂O₀.₉₇N₀.₄₂ and GaN(0001), with two interfaces", "formula": "Ga120Lu38H18N142O51Si9", "method": "Quenched from the melt with the learned potential PET-MAD, and partly relaxed in r²SCAN with the channel's inner planes held. The barriers use this stack's line-up, HSE06 edges for the channel, and dielectric-dependent PBE0 edges for the vibrating glass. The channel is two mirrored halves, whose backs are capped with hydrogen and face each other across a gap.", "check_against_measurements": {"summary": "Barriers for holes were compared with 18 photoemission values from three groups, mostly of simple oxides on GaN. A change of insulator within one group's values was 0.63 eV off, against 1.03 eV for predicting no change, but among the metal oxides alone it was hardly better than predicting no change. Barriers for electrons failed the same check (1.6 eV off, no better than no change), and oxynitrides, the interface's own dipole and the other properties are unchecked.", "properties": {"barrier for holes": {"bar": "missed, with an error in a change of 0.63 eV, where 0.5 was allowed and predicting no change gives 1.03", "least_change_taken_as_resolved": "0.65 eV"}}, "failed": {"barrier for electrons": "an error in a change of 1.63 eV, against a bar of 0.50 and 1.60 for predicting no change"}}, "known_limit": "Against 12 measured cases on GaN and SiC, ten of this method's conduction edges were within about 0.8 eV, as often high as low. MgO's was about 3 eV too low, and that of an oxide of Al and Ti 1.5 eV too high. So a change in the barrier for electrons between insulators was no better than predicting none.", "caveats": ["By our own rule, a cell is partly crystallised if its cations' strongest Bragg peak is over half a perfect crystal's. Glassy ones have 0.15 to 0.4 of it, and some lie between.", "The hybrid's gaps of these glasses can miss those of real films by about 2 eV either way. Silica's is 9.9 eV against a measured 8.9 (Afanas'ev and Stesmans, 2000), and MgO's barriers on GaN are 2.3 eV for holes and 0.1 for electrons, against a measured 1.2 and 2.8 (Supardan and colleagues, 2019)."], "quench_ps": 13.8, "partly_crystallised": false, "strongest_bragg_peak_of_the_cations": 0.219, "barriers_ev": {"electrons": 1.48, "holes": -0.442}, "r2scan_gap_at_one_k_point_ev": 0.721, "largest_force_left_ev_angstrom": 0.296, "structure_from_learned_potential": {"lattice_angstrom": [[9.567, 5.524, 0.0], [-9.567, 5.524, 0.0], [0.0, 0.0, 46.596]], "sites_fractional": [["Ga", 0.0151, 0.5237, 0.5979], ["Ga", 0.1483, 0.8091, 0.6001], ["Ga", 0.0053, 0.0067, 0.6071], ["Ga", 0.164, 0.3317, 0.5954], ["Ga", 0.3377, 0.663, 0.6024], ["Ga", 0.3402, 0.1656, 0.6032], ["Ga", 0.4972, 0.498, 0.6038], ["Ga", 0.67, 0.8335, 0.6024], ["Ga", 0.4834, 0.9838, 0.6035], ["Ga", 0.6693, 0.3344, 0.5999], ["Ga", 0.829, 0.6621, 0.6037], ["Ga", 0.8256, 0.1628, 0.6065], ["N", 0.1844, 0.6714, 0.5833], ["N", 0.3203, 0.9888, 0.5892], ["N", 0.1705, 0.1667, 0.5892], ["N", 0.3324, 0.4957, 0.5874], ["N", 0.5031, 0.832, 0.5883], ["N", 0.5018, 0.3349, 0.5883], ["N", 0.6643, 0.664, 0.5885], ["N", 0.8376, 0.0049, 0.5908], ["N", 0.6575, 0.1575, 0.5905], ["N", 0.8346, 0.5016, 0.5868], ["N", 0.9939, 0.8337, 0.5899], ["N", 0.9953, 0.3355, 0.5912], ["Ga", 0.1697, 0.6681, 0.5435], ["Ga", 0.332, 0.9982, 0.5468], ["Ga", 0.167, 0.1641, 0.5463], ["Ga", 0.3353, 0.5017, 0.5455], ["Ga", 0.5004, 0.8333, 0.5467], ["Ga", 0.4999, 0.3342, 0.5465], ["Ga", 0.6665, 0.6663, 0.5469], ["Ga", 0.834, 0.0005, 0.5478], ["Ga", 0.6651, 0.1644, 0.5473], ["Ga", 0.8326, 0.5009, 0.5455], ["Ga", 0.9984, 0.8335, 0.5472], ["Ga", 0.9972, 0.333, 0.5462], ["N", 0.0, 0.5, 0.5327], ["N", 0.1667, 0.8333, 0.5327], ["N", 0.0, 0.0, 0.5327], ["N", 0.1667, 0.3333, 0.5327], ["N", 0.3333, 0.6667, 0.5327], ["N", 0.3333, 0.1667, 0.5327], ["N", 0.5, 0.5, 0.5327], ["N", 0.6667, 0.8333, 0.5327], ["N", 0.5, 0.0, 0.5327], ["N", 0.6667, 0.3333, 0.5327], ["N", 0.8333, 0.6667, 0.5327], ["N", 0.8333, 0.1667, 0.5327], ["Ga", 0.0, 0.5, 0.4907], ["Ga", 0.1667, 0.8333, 0.4907], ["Ga", 0.0, 0.0, 0.4907], ["Ga", 0.1667, 0.3333, 0.4907], ["Ga", 0.3333, 0.6667, 0.4907], ["Ga", 0.3333, 0.1667, 0.4907], ["Ga", 0.5, 0.5, 0.4907], ["Ga", 0.6667, 0.8333, 0.4907], ["Ga", 0.5, 0.0, 0.4907], ["Ga", 0.6667, 0.3333, 0.4907], ["Ga", 0.8333, 0.6667, 0.4907], ["Ga", 0.8333, 0.1667, 0.4907], ["N", 0.1667, 0.6667, 0.4769], ["N", 0.3333, 1.0, 0.4769], ["N", 0.1667, 0.1667, 0.4769], ["N", 0.3333, 0.5, 0.4769], ["N", 0.5, 0.8333, 0.4769], ["N", 0.5, 0.3333, 0.4769], ["N", 0.6667, 0.6667, 0.4769], ["N", 0.8333, 1.0, 0.4769], ["N", 0.6667, 0.1667, 0.4769], ["N", 0.8333, 0.5, 0.4769], ["N", 0.0, 0.8333, 0.4769], ["N", 1.0, 0.3333, 0.4769], ["Ga", 0.1667, 0.6667, 0.4349], ["Ga", 0.3333, 1.0, 0.4349], ["Ga", 0.1667, 0.1667, 0.4349], ["Ga", 0.3333, 0.5, 0.4349], ["Ga", 0.5, 0.8333, 0.4349], ["Ga", 0.5, 0.3333, 0.4349], ["Ga", 0.6667, 0.6667, 0.4349], ["Ga", 0.8333, 1.0, 0.4349], ["Ga", 0.6667, 0.1667, 0.4349], ["Ga", 0.8333, 0.5, 0.4349], ["Ga", 0.0, 0.8333, 0.4349], ["Ga", 1.0, 0.3333, 0.4349], ["N", 0.0, 0.5, 0.4212], ["N", 0.1667, 0.8333, 0.4212], ["N", 0.0, 0.0, 0.4212], ["N", 0.1667, 0.3333, 0.4212], ["N", 0.3333, 0.6667, 0.4212], ["N", 0.3333, 0.1667, 0.4212], ["N", 0.5, 0.5, 0.4212], ["N", 0.6667, 0.8333, 0.4212], ["N", 0.5, 0.0, 0.4212], ["N", 0.6667, 0.3333, 0.4212], ["N", 0.8333, 0.6667, 0.4212], ["N", 0.8333, 0.1667, 0.4212], ["Ga", 0.0, 0.5, 0.3792], ["Ga", 0.1667, 0.8333, 0.3792], ["Ga", 0.0, 0.0, 0.3792], ["Ga", 0.1667, 0.3333, 0.3792], ["Ga", 0.3333, 0.6667, 0.3792], ["Ga", 0.3333, 0.1667, 0.3792], ["Ga", 0.5, 0.5, 0.3792], ["Ga", 0.6667, 0.8333, 0.3792], ["Ga", 0.5, 0.0, 0.3792], ["Ga", 0.6667, 0.3333, 0.3792], ["Ga", 0.8333, 0.6667, 0.3792], ["Ga", 0.8333, 0.1667, 0.3792], ["N", 0.1667, 0.6667, 0.3655], ["N", 0.3333, 1.0, 0.3655], ["N", 0.1667, 0.1667, 0.3655], ["N", 0.3333, 0.5, 0.3655], ["N", 0.5, 0.8333, 0.3655], ["N", 0.5, 0.3333, 0.3655], ["N", 0.6667, 0.6667, 0.3655], ["N", 0.8333, 1.0, 0.3655], ["N", 0.6667, 0.1667, 0.3655], ["N", 0.8333, 0.5, 0.3655], ["N", 0.0, 0.8333, 0.3655], ["N", 1.0, 0.3333, 0.3655], ["H", 0.3333, 1.0, 0.3436], ["H", 0.1667, 0.1667, 0.3436], ["H", 0.3333, 0.5, 0.3436], ["H", 0.5, 0.8333, 0.3436], ["H", 0.6667, 0.6667, 0.3436], ["H", 0.6667, 0.1667, 0.3436], ["H", 0.8333, 0.5, 0.3436], ["H", 0.0, 0.8333, 0.3436], ["H", 1.0, 0.3333, 0.3436], ["Ga", 0.9945, 0.4996, 0.9996], ["Ga", 0.1571, 0.8249, 0.0001], ["Ga", 0.9959, 0.9969, 0.0003], ["Ga", 0.1653, 0.3339, 0.0087], ["Ga", 0.3312, 0.6683, 0.9994], ["Ga", 0.3302, 0.1671, 0.0005], ["Ga", 0.5041, 0.5047, 0.0079], ["Ga", 0.6643, 0.8415, 0.998], ["Ga", 0.4921, 0.9939, 0.0019], ["Ga", 0.6599, 0.3303, 0.9956], ["Ga", 0.8253, 0.6671, 0.9962], ["Ga", 0.8397, 0.1678, 0.0024], ["N", 0.1632, 0.6624, 0.014], ["N", 0.3253, 0.998, 0.0138], ["N", 0.1639, 0.1658, 0.0143], ["N", 0.3336, 0.5013, 0.014], ["N", 0.4946, 0.83, 0.0147], ["N", 0.4983, 0.3334, 0.0137], ["N", 0.6653, 0.674, 0.0142], ["N", 0.8337, 0.0001, 0.0151], ["N", 0.6653, 0.166, 0.0123], ["N", 0.8255, 0.4976, 0.0121], ["N", 0.9936, 0.8294, 0.0133], ["N", 0.0018, 0.3392, 0.0155], ["Ga", 0.1661, 0.6662, 0.0557], ["Ga", 0.3319, 0.9987, 0.0558], ["Ga", 0.1659, 0.1639, 0.0569], ["Ga", 0.3341, 0.5025, 0.0576], ["Ga", 0.5003, 0.833, 0.0559], ["Ga", 0.5009, 0.3316, 0.0564], ["Ga", 0.6702, 0.6708, 0.0562], ["Ga", 0.8331, 0.9994, 0.0562], ["Ga", 0.6663, 0.1672, 0.0551], ["Ga", 0.8317, 0.5, 0.0544], ["Ga", 0.9988, 0.832, 0.0552], ["Ga", 0.9981, 0.3345, 0.0574], ["N", 0.0, 0.5, 0.0695], ["N", 0.1667, 0.8333, 0.0695], ["N", 0.0, 0.0, 0.0695], ["N", 0.1667, 0.3333, 0.0695], ["N", 0.3333, 0.6667, 0.0695], ["N", 0.3333, 0.1667, 0.0695], ["N", 0.5, 0.5, 0.0695], ["N", 0.6667, 0.8333, 0.0695], ["N", 0.5, 0.0, 0.0695], ["N", 0.6667, 0.3333, 0.0695], ["N", 0.8333, 0.6667, 0.0695], ["N", 0.8333, 0.1667, 0.0695], ["Ga", 0.0, 0.5, 0.1115], ["Ga", 0.1667, 0.8333, 0.1115], ["Ga", 0.0, 0.0, 0.1115], ["Ga", 0.1667, 0.3333, 0.1115], ["Ga", 0.3333, 0.6667, 0.1115], ["Ga", 0.3333, 0.1667, 0.1115], ["Ga", 0.5, 0.5, 0.1115], ["Ga", 0.6667, 0.8333, 0.1115], ["Ga", 0.5, 0.0, 0.1115], ["Ga", 0.6667, 0.3333, 0.1115], ["Ga", 0.8333, 0.6667, 0.1115], ["Ga", 0.8333, 0.1667, 0.1115], ["N", 0.1667, 0.6667, 0.1252], ["N", 0.3333, 1.0, 0.1252], ["N", 0.1667, 0.1667, 0.1252], ["N", 0.3333, 0.5, 0.1252], ["N", 0.5, 0.8333, 0.1252], ["N", 0.5, 0.3333, 0.1252], ["N", 0.6667, 0.6667, 0.1252], ["N", 0.8333, 1.0, 0.1252], ["N", 0.6667, 0.1667, 0.1252], ["N", 0.8333, 0.5, 0.1252], ["N", 0.0, 0.8333, 0.1252], ["N", 1.0, 0.3333, 0.1252], ["Ga", 0.1667, 0.6667, 0.1672], ["Ga", 0.3333, 1.0, 0.1672], ["Ga", 0.1667, 0.1667, 0.1672], ["Ga", 0.3333, 0.5, 0.1672], ["Ga", 0.5, 0.8333, 0.1672], ["Ga", 0.5, 0.3333, 0.1672], ["Ga", 0.6667, 0.6667, 0.1672], ["Ga", 0.8333, 1.0, 0.1672], ["Ga", 0.6667, 0.1667, 0.1672], ["Ga", 0.8333, 0.5, 0.1672], ["Ga", 0.0, 0.8333, 0.1672], ["Ga", 1.0, 0.3333, 0.1672], ["N", 0.0, 0.5, 0.181], ["N", 0.1667, 0.8333, 0.181], ["N", 0.0, 0.0, 0.181], ["N", 0.1667, 0.3333, 0.181], ["N", 0.3333, 0.6667, 0.181], ["N", 0.3333, 0.1667, 0.181], ["N", 0.5, 0.5, 0.181], ["N", 0.6667, 0.8333, 0.181], ["N", 0.5, 0.0, 0.181], ["N", 0.6667, 0.3333, 0.181], ["N", 0.8333, 0.6667, 0.181], ["N", 0.8333, 0.1667, 0.181], ["Ga", 0.0, 0.5, 0.223], ["Ga", 0.1667, 0.8333, 0.223], ["Ga", 0.0, 0.0, 0.223], ["Ga", 0.1667, 0.3333, 0.223], ["Ga", 0.3333, 0.6667, 0.223], ["Ga", 0.3333, 0.1667, 0.223], ["Ga", 0.5, 0.5, 0.223], ["Ga", 0.6667, 0.8333, 0.223], ["Ga", 0.5, 0.0, 0.223], ["Ga", 0.6667, 0.3333, 0.223], ["Ga", 0.8333, 0.6667, 0.223], ["Ga", 0.8333, 0.1667, 0.223], ["N", 0.1667, 0.6667, 0.2367], ["N", 0.3333, 1.0, 0.2367], ["N", 0.1667, 0.1667, 0.2367], ["N", 0.3333, 0.5, 0.2367], ["N", 0.5, 0.8333, 0.2367], ["N", 0.5, 0.3333, 0.2367], ["N", 0.6667, 0.6667, 0.2367], ["N", 0.8333, 1.0, 0.2367], ["N", 0.6667, 0.1667, 0.2367], ["N", 0.8333, 0.5, 0.2367], ["N", 0.0, 0.8333, 0.2367], ["N", 1.0, 0.3333, 0.2367], ["H", 0.3333, 1.0, 0.2586], ["H", 0.1667, 0.1667, 0.2586], ["H", 0.3333, 0.5, 0.2586], ["H", 0.5, 0.8333, 0.2586], ["H", 0.6667, 0.6667, 0.2586], ["H", 0.6667, 0.1667, 0.2586], ["H", 0.8333, 0.5, 0.2586], ["H", 0.0, 0.8333, 0.2586], ["H", 1.0, 0.3333, 0.2586], ["Lu", 0.2418, 0.765, 0.6575], ["Lu", 0.0239, 0.9825, 0.8683], ["Lu", 0.8846, 0.1534, 0.8227], ["O", 0.3291, 0.1737, 0.9611], ["O", 0.3271, 0.6467, 0.9603], ["Lu", 0.9706, 0.1562, 0.6784], ["Si", 0.433, 0.9461, 0.7753], ["O", 0.1852, 0.358, 0.8481], ["Lu", 0.9202, 0.8361, 0.6688], ["N", 0.7015, 0.1029, 0.9043], ["O", 0.3468, 0.5062, 0.8052], ["O", 0.657, 0.9132, 0.7433], ["O", 0.6027, 0.6009, 0.8391], ["O", 0.4294, 0.3551, 0.7502], ["Lu", 0.5213, 0.4704, 0.8013], ["O", 0.0861, 0.7348, 0.8964], ["O", 0.8173, 0.1841, 0.6471], ["N", 0.3545, 0.6588, 0.6431], ["O", 0.8046, 0.6518, 0.6434], ["O", 0.701, 0.5717, 0.7085], ["O", 0.1779, 0.5307, 0.8949], ["Lu", 0.1533, 0.0556, 0.8007], ["O", 0.6723, 0.8276, 0.8996], ["O", 0.0705, 0.4835, 0.7626], ["O", 0.612, 0.0662, 0.7026], ["O", 0.2039, 0.2436, 0.6919], ["O", 0.3901, 0.177, 0.641], ["Si", 0.6195, 0.8337, 0.7746], ["O", 0.912, 0.3195, 0.85], ["Si", 0.8235, 0.5416, 0.7207], ["O", 0.1737, 0.6194, 0.8111], ["Lu", 0.5898, 0.149, 0.6623], ["Lu", 0.1009, 0.5034, 0.8509], ["N", 0.5002, 0.6723, 0.6913], ["Lu", 0.7428, 0.1414, 0.7422], ["N", 0.341, 0.8183, 0.7508], ["Lu", 0.8167, 0.5019, 0.9397], ["Lu", 0.9068, 0.8682, 0.7469], ["O", 0.2719, 0.0057, 0.8968], ["Lu", 0.6518, 0.6154, 0.8819], ["O", 0.5409, 0.0978, 0.7606], ["Lu", 0.3851, 0.1768, 0.856], ["N", 0.3373, 0.2668, 0.8175], ["O", 0.7037, 0.3523, 0.6397], ["Lu", 0.5069, 0.5545, 0.7279], ["N", 0.0732, 0.3914, 0.6738], ["Lu", 0.4518, 0.3568, 0.9347], ["N", 0.948, 0.6808, 0.7395], ["N", 0.6704, 0.8789, 0.9593], ["O", 0.236, 0.7079, 0.7007], ["Lu", 0.1634, 0.6322, 0.9344], ["O", 0.7424, 0.5598, 0.7956], ["O", 0.9806, 0.0241, 0.8274], ["Lu", 0.5002, 0.7708, 0.9306], ["Lu", 0.9249, 0.4324, 0.6535], ["Lu", 0.6787, 0.1304, 0.9474], ["N", 0.9816, 0.2464, 0.7332], ["Lu", 0.1939, 0.2439, 0.738], ["O", 0.5283, 0.6638, 0.7667], ["Lu", 0.8166, 0.7562, 0.8202], ["O", 0.2358, 0.323, 0.9291], ["O", 0.5513, 0.2861, 0.6894], ["N", 0.9268, 0.046, 0.902], ["O", 0.309, 0.0617, 0.7158], ["N", 0.6359, 0.3145, 0.9545], ["Lu", 0.0244, 0.1823, 0.937], ["Lu", 0.4992, 0.2233, 0.7313], ["Lu", 0.2404, 0.0909, 0.6728], ["O", 0.1911, 0.988, 0.8441], ["O", 0.6594, 0.8168, 0.6425], ["Lu", 0.8257, 0.8542, 0.9366], ["O", 0.1578, 0.8074, 0.9607], ["Si", 0.0024, 0.3085, 0.7684], ["O", 0.123, 0.8639, 0.6793], ["O", 0.9058, 0.9457, 0.705], ["N", 0.0276, 0.0349, 0.6474], ["Lu", 0.2895, 0.4602, 0.6745], ["O", 0.4852, 0.5694, 0.915], ["N", 0.7995, 0.5066, 0.893], ["O", 0.2794, 0.4809, 0.7275], ["O", 0.9921, 0.6217, 0.8472], ["O", 0.0099, 0.8148, 0.7978], ["N", 0.4847, 0.5125, 0.6447], ["Si", 0.2542, 0.8534, 0.8883], ["Si", 0.7604, 0.0013, 0.888], ["Lu", 0.6366, 0.4721, 0.6643], ["N", 0.1103, 0.2703, 0.7893], ["Lu", 0.3087, 0.9905, 0.9426], ["O", 0.3381, 0.8281, 0.9146], ["Lu", 0.081, 0.4838, 0.7147], ["O", 0.4754, 0.9844, 0.9623], ["N", 0.7922, 0.6632, 0.9568], ["Lu", 0.2971, 0.4291, 0.8907], ["Si", 0.2391, 0.3462, 0.8154], ["O", 0.3106, 0.8258, 0.8588], ["N", 0.5271, 0.885, 0.7955], ["O", 0.0021, 0.0112, 0.9609], ["O", 0.7718, 0.859, 0.7849], ["Lu", 0.4787, 0.8445, 0.712], ["Lu", 0.8852, 0.5099, 0.7787], ["O", 0.1048, 0.0298, 0.7554], ["Lu", 0.7354, 0.2748, 0.8748], ["N", 0.5604, 0.1612, 0.8488], ["Lu", 0.2912, 0.6193, 0.7753], ["N", 0.8751, 0.7657, 0.8691], ["O", 0.8816, 0.2034, 0.964], ["Si", 0.5149, 0.6828, 0.6543], ["O", 0.3304, 0.9677, 0.7976], ["N", 0.7317, 0.9972, 0.8522], ["O", 0.442, 0.3359, 0.8897], ["N", 0.0568, 0.6367, 0.6328], ["N", 0.8452, 0.2517, 0.784], ["O", 0.9903, 0.4998, 0.9598], ["Lu", 0.1776, 0.8423, 0.7248], ["O", 0.44, 0.9543, 0.6437], ["Lu", 0.1633, 0.7993, 0.8215], ["Lu", 0.5281, 0.96, 0.8401], ["Si", 0.9307, 0.6508, 0.8766], ["O", 0.7525, 0.4005, 0.7421], ["O", 0.8916, 0.4936, 0.6946]]}, "structure_after_r2scan": {"lattice_angstrom": [[9.567, 5.524, 0.0], [-9.567, 5.524, 0.0], [0.0, 0.0, 46.596]], "sites_fractional": [["Ga", 0.0191, 0.5265, 0.5979], ["Ga", 0.1519, 0.8096, 0.6011], ["Ga", 0.0086, 0.0022, 0.6069], ["Ga", 0.1662, 0.3332, 0.5959], ["Ga", 0.343, 0.6644, 0.6025], ["Ga", 0.3413, 0.1719, 0.6023], ["Ga", 0.5015, 0.4981, 0.6028], ["Ga", 0.6723, 0.835, 0.6019], ["Ga", 0.4849, 0.9874, 0.6033], ["Ga", 0.6728, 0.3317, 0.6002], ["Ga", 0.8286, 0.66, 0.6041], ["Ga", 0.8309, 0.1618, 0.6055], ["N", 0.1889, 0.6734, 0.5833], ["N", 0.3221, 0.9924, 0.5895], ["N", 0.1699, 0.1675, 0.5886], ["N", 0.3349, 0.4958, 0.5871], ["N", 0.5056, 0.8356, 0.5881], ["N", 0.5087, 0.3362, 0.5872], ["N", 0.6677, 0.6662, 0.588], ["N", 0.8418, 0.0041, 0.5902], ["N", 0.6615, 0.1562, 0.59], ["N", 0.8374, 0.501, 0.5871], ["N", 0.9953, 0.8295, 0.5896], ["N", 0.9978, 0.3375, 0.5906], ["Ga", 0.1701, 0.6685, 0.5438], ["Ga", 0.3317, 0.9981, 0.5473], ["Ga", 0.1668, 0.1645, 0.5464], ["Ga", 0.3352, 0.5015, 0.5457], ["Ga", 0.5007, 0.8338, 0.5468], ["Ga", 0.501, 0.3345, 0.5462], ["Ga", 0.6674, 0.6667, 0.5468], ["Ga", 0.8347, 0.0003, 0.5478], ["Ga", 0.6653, 0.1642, 0.5473], ["Ga", 0.8326, 0.5011, 0.546], ["Ga", 0.9985, 0.8329, 0.5475], ["Ga", 0.9976, 0.3332, 0.5465], ["N", 0.0, 0.5, 0.5327], ["N", 0.1667, 0.8333, 0.5327], ["N", 0.0, 0.0, 0.5327], ["N", 0.1667, 0.3333, 0.5327], ["N", 0.3333, 0.6667, 0.5327], ["N", 0.3333, 0.1667, 0.5327], ["N", 0.5, 0.5, 0.5327], ["N", 0.6667, 0.8333, 0.5327], ["N", 0.5, 0.0, 0.5327], ["N", 0.6667, 0.3333, 0.5327], ["N", 0.8333, 0.6667, 0.5327], ["N", 0.8333, 0.1667, 0.5327], ["Ga", 0.0, 0.5, 0.4907], ["Ga", 0.1667, 0.8333, 0.4907], ["Ga", 0.0, 0.0, 0.4907], ["Ga", 0.1667, 0.3333, 0.4907], ["Ga", 0.3333, 0.6667, 0.4907], ["Ga", 0.3333, 0.1667, 0.4907], ["Ga", 0.5, 0.5, 0.4907], ["Ga", 0.6667, 0.8333, 0.4907], ["Ga", 0.5, 0.0, 0.4907], ["Ga", 0.6667, 0.3333, 0.4907], ["Ga", 0.8333, 0.6667, 0.4907], ["Ga", 0.8333, 0.1667, 0.4907], ["N", 0.1667, 0.6667, 0.4769], ["N", 0.3333, 1.0, 0.4769], ["N", 0.1667, 0.1667, 0.4769], ["N", 0.3333, 0.5, 0.4769], ["N", 0.5, 0.8333, 0.4769], ["N", 0.5, 0.3333, 0.4769], ["N", 0.6667, 0.6667, 0.4769], ["N", 0.8333, 1.0, 0.4769], ["N", 0.6667, 0.1667, 0.4769], ["N", 0.8333, 0.5, 0.4769], ["N", 0.0, 0.8333, 0.4769], ["N", 1.0, 0.3333, 0.4769], ["Ga", 0.1667, 0.6667, 0.4349], ["Ga", 0.3333, 1.0, 0.4349], ["Ga", 0.1667, 0.1667, 0.4349], ["Ga", 0.3333, 0.5, 0.4349], ["Ga", 0.5, 0.8333, 0.4349], ["Ga", 0.5, 0.3333, 0.4349], ["Ga", 0.6667, 0.6667, 0.4349], ["Ga", 0.8333, 1.0, 0.4349], ["Ga", 0.6667, 0.1667, 0.4349], ["Ga", 0.8333, 0.5, 0.4349], ["Ga", 0.0, 0.8333, 0.4349], ["Ga", 1.0, 0.3333, 0.4349], ["N", 0.0, 0.5, 0.4212], ["N", 0.1667, 0.8333, 0.4212], ["N", 0.0, 0.0, 0.4212], ["N", 0.1667, 0.3333, 0.4212], ["N", 0.3333, 0.6667, 0.4212], ["N", 0.3333, 0.1667, 0.4212], ["N", 0.5, 0.5, 0.4212], ["N", 0.6667, 0.8333, 0.4212], ["N", 0.5, 0.0, 0.4212], ["N", 0.6667, 0.3333, 0.4212], ["N", 0.8333, 0.6667, 0.4212], ["N", 0.8333, 0.1667, 0.4212], ["Ga", 0.0, 0.5, 0.3792], ["Ga", 0.1667, 0.8333, 0.3792], ["Ga", 0.0, 0.0, 0.3792], ["Ga", 0.1667, 0.3333, 0.3792], ["Ga", 0.3333, 0.6667, 0.3792], ["Ga", 0.3333, 0.1667, 0.3792], ["Ga", 0.5, 0.5, 0.3792], ["Ga", 0.6667, 0.8333, 0.3792], ["Ga", 0.5, 0.0, 0.3792], ["Ga", 0.6667, 0.3333, 0.3792], ["Ga", 0.8333, 0.6667, 0.3792], ["Ga", 0.8333, 0.1667, 0.3792], ["N", 0.1667, 0.6667, 0.3655], ["N", 0.3333, 1.0, 0.3655], ["N", 0.1667, 0.1667, 0.3655], ["N", 0.3333, 0.5, 0.3655], ["N", 0.5, 0.8333, 0.3655], ["N", 0.5, 0.3333, 0.3655], ["N", 0.6667, 0.6667, 0.3655], ["N", 0.8333, 1.0, 0.3655], ["N", 0.6667, 0.1667, 0.3655], ["N", 0.8333, 0.5, 0.3655], ["N", 0.0, 0.8333, 0.3655], ["N", 1.0, 0.3333, 0.3655], ["H", 0.3333, 1.0, 0.3436], ["H", 0.1667, 0.1667, 0.3436], ["H", 0.3333, 0.5, 0.3436], ["H", 0.5, 0.8333, 0.3436], ["H", 0.6667, 0.6667, 0.3436], ["H", 0.6667, 0.1667, 0.3436], ["H", 0.8333, 0.5, 0.3436], ["H", 0.0, 0.8333, 0.3436], ["H", 1.0, 0.3333, 0.3436], ["Ga", 0.9939, 0.5001, 0.9996], ["Ga", 0.1571, 0.827, 0.0], ["Ga", 0.9938, 0.9984, 0.9983], ["Ga", 0.164, 0.3338, 0.0075], ["Ga", 0.3311, 0.6692, 0.9994], ["Ga", 0.3293, 0.1678, 0.001], ["Ga", 0.5046, 0.5063, 0.0081], ["Ga", 0.6647, 0.842, 0.9971], ["Ga", 0.4918, 0.994, 0.0015], ["Ga", 0.659, 0.3326, 0.996], ["Ga", 0.8265, 0.6696, 0.9948], ["Ga", 0.8389, 0.1685, 0.0033], ["N", 0.163, 0.6639, 0.0139], ["N", 0.3258, 0.9989, 0.014], ["N", 0.1618, 0.1656, 0.0141], ["N", 0.3329, 0.5014, 0.014], ["N", 0.4948, 0.8307, 0.0146], ["N", 0.4969, 0.3343, 0.0143], ["N", 0.667, 0.6751, 0.0139], ["N", 0.8335, 0.0004, 0.015], ["N", 0.664, 0.1663, 0.0128], ["N", 0.826, 0.4997, 0.0123], ["N", 0.9938, 0.8326, 0.0128], ["N", 0.0025, 0.341, 0.0159], ["Ga", 0.166, 0.6664, 0.0554], ["Ga", 0.332, 0.9986, 0.0557], ["Ga", 0.1651, 0.1638, 0.0564], ["Ga", 0.3335, 0.5021, 0.0572], ["Ga", 0.5004, 0.8332, 0.0556], ["Ga", 0.5007, 0.3318, 0.0564], ["Ga", 0.6708, 0.6714, 0.0558], ["Ga", 0.8334, 0.9991, 0.0558], ["Ga", 0.6658, 0.1671, 0.055], ["Ga", 0.8317, 0.5005, 0.0541], ["Ga", 0.9985, 0.8325, 0.0546], ["Ga", 0.9986, 0.335, 0.0573], ["N", 0.0, 0.5, 0.0695], ["N", 0.1667, 0.8333, 0.0695], ["N", 0.0, 0.0, 0.0695], ["N", 0.1667, 0.3333, 0.0695], ["N", 0.3333, 0.6667, 0.0695], ["N", 0.3333, 0.1667, 0.0695], ["N", 0.5, 0.5, 0.0695], ["N", 0.6667, 0.8333, 0.0695], ["N", 0.5, 0.0, 0.0695], ["N", 0.6667, 0.3333, 0.0695], ["N", 0.8333, 0.6667, 0.0695], ["N", 0.8333, 0.1667, 0.0695], ["Ga", 0.0, 0.5, 0.1115], ["Ga", 0.1667, 0.8333, 0.1115], ["Ga", 0.0, 0.0, 0.1115], ["Ga", 0.1667, 0.3333, 0.1115], ["Ga", 0.3333, 0.6667, 0.1115], ["Ga", 0.3333, 0.1667, 0.1115], ["Ga", 0.5, 0.5, 0.1115], ["Ga", 0.6667, 0.8333, 0.1115], ["Ga", 0.5, 0.0, 0.1115], ["Ga", 0.6667, 0.3333, 0.1115], ["Ga", 0.8333, 0.6667, 0.1115], ["Ga", 0.8333, 0.1667, 0.1115], ["N", 0.1667, 0.6667, 0.1252], ["N", 0.3333, 1.0, 0.1252], ["N", 0.1667, 0.1667, 0.1252], ["N", 0.3333, 0.5, 0.1252], ["N", 0.5, 0.8333, 0.1252], ["N", 0.5, 0.3333, 0.1252], ["N", 0.6667, 0.6667, 0.1252], ["N", 0.8333, 1.0, 0.1252], ["N", 0.6667, 0.1667, 0.1252], ["N", 0.8333, 0.5, 0.1252], ["N", 0.0, 0.8333, 0.1252], ["N", 1.0, 0.3333, 0.1252], ["Ga", 0.1667, 0.6667, 0.1672], ["Ga", 0.3333, 1.0, 0.1672], ["Ga", 0.1667, 0.1667, 0.1672], ["Ga", 0.3333, 0.5, 0.1672], ["Ga", 0.5, 0.8333, 0.1672], ["Ga", 0.5, 0.3333, 0.1672], ["Ga", 0.6667, 0.6667, 0.1672], ["Ga", 0.8333, 1.0, 0.1672], ["Ga", 0.6667, 0.1667, 0.1672], ["Ga", 0.8333, 0.5, 0.1672], ["Ga", 0.0, 0.8333, 0.1672], ["Ga", 1.0, 0.3333, 0.1672], ["N", 0.0, 0.5, 0.181], ["N", 0.1667, 0.8333, 0.181], ["N", 0.0, 0.0, 0.181], ["N", 0.1667, 0.3333, 0.181], ["N", 0.3333, 0.6667, 0.181], ["N", 0.3333, 0.1667, 0.181], ["N", 0.5, 0.5, 0.181], ["N", 0.6667, 0.8333, 0.181], ["N", 0.5, 0.0, 0.181], ["N", 0.6667, 0.3333, 0.181], ["N", 0.8333, 0.6667, 0.181], ["N", 0.8333, 0.1667, 0.181], ["Ga", 0.0, 0.5, 0.223], ["Ga", 0.1667, 0.8333, 0.223], ["Ga", 0.0, 0.0, 0.223], ["Ga", 0.1667, 0.3333, 0.223], ["Ga", 0.3333, 0.6667, 0.223], ["Ga", 0.3333, 0.1667, 0.223], ["Ga", 0.5, 0.5, 0.223], ["Ga", 0.6667, 0.8333, 0.223], ["Ga", 0.5, 0.0, 0.223], ["Ga", 0.6667, 0.3333, 0.223], ["Ga", 0.8333, 0.6667, 0.223], ["Ga", 0.8333, 0.1667, 0.223], ["N", 0.1667, 0.6667, 0.2367], ["N", 0.3333, 1.0, 0.2367], ["N", 0.1667, 0.1667, 0.2367], ["N", 0.3333, 0.5, 0.2367], ["N", 0.5, 0.8333, 0.2367], ["N", 0.5, 0.3333, 0.2367], ["N", 0.6667, 0.6667, 0.2367], ["N", 0.8333, 1.0, 0.2367], ["N", 0.6667, 0.1667, 0.2367], ["N", 0.8333, 0.5, 0.2367], ["N", 0.0, 0.8333, 0.2367], ["N", 1.0, 0.3333, 0.2367], ["H", 0.3333, 1.0, 0.2586], ["H", 0.1667, 0.1667, 0.2586], ["H", 0.3333, 0.5, 0.2586], ["H", 0.5, 0.8333, 0.2586], ["H", 0.6667, 0.6667, 0.2586], ["H", 0.6667, 0.1667, 0.2586], ["H", 0.8333, 0.5, 0.2586], ["H", 0.0, 0.8333, 0.2586], ["H", 1.0, 0.3333, 0.2586], ["Lu", 0.2536, 0.7601, 0.6589], ["Lu", 0.0108, 0.9752, 0.8672], ["Lu", 0.8997, 0.1808, 0.8224], ["O", 0.3262, 0.1762, 0.962], ["O", 0.3249, 0.6459, 0.9605], ["Lu", 0.9836, 0.1417, 0.6772], ["Si", 0.4543, 0.9552, 0.7764], ["O", 0.2316, 0.4246, 0.8458], ["Lu", 0.9386, 0.8213, 0.6695], ["N", 0.7516, 0.1596, 0.9075], ["O", 0.3871, 0.5117, 0.7971], ["O", 0.7494, 0.9523, 0.7535], ["O", 0.608, 0.563, 0.8391], ["O", 0.4546, 0.3545, 0.7515], ["Lu", 0.5349, 0.4278, 0.8021], ["O", 0.0898, 0.7388, 0.8964], ["O", 0.8287, 0.1722, 0.6462], ["N", 0.3656, 0.6606, 0.6424], ["O", 0.8047, 0.6375, 0.6436], ["O", 0.7008, 0.5425, 0.7063], ["O", 0.1871, 0.5421, 0.8971], ["Lu", 0.1392, 0.0741, 0.8024], ["O", 0.6615, 0.8681, 0.8989], ["O", 0.1085, 0.4912, 0.7609], ["O", 0.6288, 0.042, 0.704], ["O", 0.2073, 0.2261, 0.6885], ["O", 0.3896, 0.2182, 0.6394], ["Si", 0.6371, 0.8322, 0.7752], ["O", 0.9381, 0.3567, 0.8468], ["Si", 0.8357, 0.5347, 0.7196], ["O", 0.1837, 0.6344, 0.8111], ["Lu", 0.6202, 0.1294, 0.6638], ["Lu", 0.1195, 0.5398, 0.8523], ["N", 0.5155, 0.6702, 0.6903], ["Lu", 0.7728, 0.1486, 0.742], ["N", 0.3433, 0.835, 0.7528], ["Lu", 0.8154, 0.4957, 0.939], ["Lu", 0.906, 0.8646, 0.7486], ["O", 0.2745, 0.0115, 0.8967], ["Lu", 0.6428, 0.5712, 0.8818], ["O", 0.5673, 0.1027, 0.7611], ["Lu", 0.3787, 0.1794, 0.859], ["N", 0.3338, 0.269, 0.8212], ["O", 0.7127, 0.3371, 0.6395], ["Lu", 0.5191, 0.5525, 0.727], ["N", 0.0863, 0.3836, 0.6707], ["Lu", 0.4485, 0.3617, 0.9369], ["N", 0.9515, 0.6788, 0.7382], ["N", 0.6701, 0.8759, 0.9586], ["O", 0.2543, 0.7079, 0.7027], ["Lu", 0.1642, 0.6398, 0.9353], ["O", 0.7601, 0.5158, 0.7998], ["O", 0.9616, 0.0244, 0.8278], ["Lu", 0.4991, 0.7734, 0.9299], ["Lu", 0.9381, 0.4341, 0.6534], ["Lu", 0.6807, 0.1401, 0.9485], ["N", 0.008, 0.2476, 0.7328], ["Lu", 0.2168, 0.2279, 0.7344], ["O", 0.5215, 0.7146, 0.7518], ["Lu", 0.823, 0.7092, 0.8208], ["O", 0.2326, 0.3231, 0.9287], ["O", 0.544, 0.2474, 0.6869], ["N", 0.9296, 0.0509, 0.9002], ["O", 0.3077, 0.0787, 0.72], ["N", 0.6306, 0.3171, 0.9556], ["Lu", 0.0146, 0.1898, 0.9352], ["Lu", 0.5196, 0.223, 0.7313], ["Lu", 0.2703, 0.0906, 0.6723], ["O", 0.1848, 0.9922, 0.8436], ["O", 0.6633, 0.8218, 0.6414], ["Lu", 0.8223, 0.8552, 0.9333], ["O", 0.1599, 0.8138, 0.9608], ["Si", 0.0325, 0.3154, 0.7674], ["O", 0.1473, 0.8652, 0.6803], ["O", 0.919, 0.9324, 0.7044], ["N", 0.0365, 0.0174, 0.6467], ["Lu", 0.3028, 0.4437, 0.6717], ["O", 0.4937, 0.5801, 0.9142], ["N", 0.8103, 0.5043, 0.892], ["O", 0.2985, 0.4569, 0.72], ["O", 0.9953, 0.6522, 0.846], ["O", 0.0148, 0.8274, 0.7964], ["N", 0.5001, 0.5182, 0.6429], ["Si", 0.2568, 0.8596, 0.8884], ["Si", 0.7692, 0.0343, 0.8887], ["Lu", 0.6285, 0.4467, 0.6626], ["N", 0.1257, 0.2789, 0.7919], ["Lu", 0.3104, 0.9968, 0.9425], ["O", 0.3409, 0.8361, 0.9148], ["Lu", 0.1051, 0.4743, 0.713], ["O", 0.4749, 0.9855, 0.9621], ["N", 0.8002, 0.6661, 0.9553], ["Lu", 0.302, 0.4413, 0.8912], ["Si", 0.2658, 0.3737, 0.8146], ["O", 0.3111, 0.8319, 0.8586], ["N", 0.5407, 0.8808, 0.7952], ["O", 0.9952, 0.0149, 0.9591], ["O", 0.7244, 0.7587, 0.7863], ["Lu", 0.4806, 0.8234, 0.7151], ["Lu", 0.9046, 0.4892, 0.7772], ["O", 0.1002, 0.0319, 0.7572], ["Lu", 0.7502, 0.2825, 0.8709], ["N", 0.5586, 0.1833, 0.8477], ["Lu", 0.3139, 0.6438, 0.7779], ["N", 0.8585, 0.7596, 0.8734], ["O", 0.8802, 0.2065, 0.9656], ["Si", 0.5253, 0.6828, 0.654], ["O", 0.3716, 0.9831, 0.8023], ["N", 0.7375, 0.0595, 0.8542], ["O", 0.4539, 0.3451, 0.8922], ["N", 0.067, 0.6431, 0.6329], ["N", 0.874, 0.2727, 0.782], ["O", 0.9904, 0.5015, 0.96], ["Lu", 0.1818, 0.8458, 0.7264], ["O", 0.4381, 0.9671, 0.6437], ["Lu", 0.1753, 0.8205, 0.8188], ["Lu", 0.5282, 0.9815, 0.8384], ["Si", 0.9334, 0.6591, 0.8777], ["O", 0.767, 0.3897, 0.7399], ["O", 0.9148, 0.4929, 0.6946]]}, "definitions": "The barrier for holes is the channel's valence edge less the insulator's, and that for electrons is the insulator's conduction edge less the channel's. By our own rule, the glass's valence edge passes over one filled level for every 20 anions, which in oxides usually puts it 0.2 to 0.7 eV under the highest, and with nitrogen can put it further. Its conduction edge passes over up to as many empty levels that are spread over fewer than ten atoms.", "run_times": ["r²SCAN and HSE06 on the channel's crystal (4 atoms): 11 s on 16 vCPUs (Intel Xeon).", "melt, quench and vibrations of the glass with PET-MAD, 6 runs (105 atoms): 986 to 1,504 s each on 4 vCPUs (Intel Xeon).", "r²SCAN relaxation of the glass in the DFT code, 6 runs (105 atoms): 162 to 919 s each on 16 vCPUs (AMD EPYC, Intel Xeon).", "levels of the glass in the DFT code, once with HSE06 and twice with dielectric-dependent PBE0, 6 runs (105 atoms): 546 to 1,003 s each on 16 vCPUs (AMD EPYC, Intel Xeon).", "melt and quench of the insulator on the channel with PET-MAD, 10 runs (288 atoms): 744 to 1,482 s each on 16 vCPUs (AMD EPYC, Intel Xeon).", "r²SCAN relaxation of the stack in the DFT code, 10 runs (378 atoms): 532 to 1,334 s each on 16 vCPUs (AMD EPYC, Intel Xeon)."]}